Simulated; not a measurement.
{"formula": "Y2Pt3CuGa4", "space_group": "P-4m2", "property": "orbital make-up of the electronic states", "method": {"name": "r²SCAN, with Löwdin's projections of the states", "program": "our DFT code", "known_error": "In our tests on 61 crystals, our DFT code and VASP agreed within 0.05 eV on a centre and 1 point on a share nine times in ten, but another choice of orbitals often changes a share by 10 to 60% of itself, and typically moves a centre by 0.1 eV, or by 0.3 for an early metal's d and 0.7 for a metal's p."}, "notes": ["Our DFT code projects the states on free atoms' orbitals, made orthogonal by Löwdin's method, and our own script averages over energy, so counts and shares are approximate.", "A shell's centre is the mean energy of the middle 80% of its filled states, over all its element's atoms, and its marks are the means around their 10% and 90% points. Its count includes its share of the bonds, so a formally empty shell has one too.", "Energies are from the Fermi level, and states are counted down to −12 eV, or −17 for Y 4d, Ga 4s and Ga 4p. A shell may have gaps between its marks, so its centre is a mean and needn't be a level. Weight in a distant band can pull a mark far out, and the centre too.", "Densities of states are of both spins, and are converged to about 5%, except beside narrow peaks and in dips. Those at the Fermi level are averaged over about 0.1 eV, so beside a steep edge they take in its tail.", "The rest of the states lies in shells that aren't named, such as most elements' outer s, or in no orbital, as between the atoms. Most metals' empty p shells aren't projected on, so their neighbours' counts and shares take in part of that weight.", "The d shell of Y is wide enough to take in part of the neighbours' states, so its weight in the filled states and at the Fermi level can be too high.", "These states are calculated without spin–orbit coupling, which would split Pt 5d."], "values": {"filled_shells": {"Y 4d": {"electrons_per_atom": 1.9, "centre_eV": -2.66, "lower_mark_eV": -7.0, "upper_mark_eV": -0.2}, "Pt 5d": {"electrons_per_atom": 9.0, "centre_eV": -3.77, "lower_mark_eV": -5.3, "upper_mark_eV": -2.1}, "Cu 3d": {"electrons_per_atom": 9.7, "centre_eV": -3.15, "lower_mark_eV": -4.2, "upper_mark_eV": -2.4}, "Ga 4s": {"electrons_per_atom": 1.2, "centre_eV": -7.04, "lower_mark_eV": -9.5, "upper_mark_eV": -1.8}, "Ga 4p": {"electrons_per_atom": 2.3, "centre_eV": -3.39, "lower_mark_eV": -7.0, "upper_mark_eV": -0.4}}, "states_at_the_fermi_level_per_eV_per_atom": 0.52, "mean_states_per_eV_per_atom_in_ranges_from_the_fermi_level": {"−1.5 to 0 eV": 0.47, "−0.3 to 0 eV": 0.56, "0 to 0.3 eV": 0.48, "0 to 1.5 eV": 0.4}, "shares_at_the_fermi_level_percent": {"Ga 4p": 38, "Y 4d": 31, "Pt 5d": 17, "Ga 4s": 3, "Cu 3d": 3, "the rest": 7}, "states_at_the_fermi_level_per_eV_per_atom_of_its_element": {"Y 4d": 0.82, "Pt 5d": 0.3, "Cu 3d": 0.15, "Ga 4s": 0.037, "Ga 4p": 0.5}}, "structure": {"cell": {"a": 4.13, "c": 10.608}, "sites": [["Y", "2g", 0, 0.5, 0.2511], ["Pt", "1a", 0, 0, 0], ["Pt", "2g", 0, 0.5, 0.6392], ["Cu", "1b", 0.5, 0.5, 0], ["Ga", "1c", 0.5, 0.5, 0.5], ["Ga", "1d", 0, 0, 0.5], ["Ga", "2g", 0, 0.5, 0.8706]], "relaxed_in": "r²SCAN", "starting_structure": "a calculated one from the Alexandria database"}, "ground_state": {"method": "r²SCAN", "program": "our DFT code", "energy_above_hull_meV_per_atom": 24, "magnetic_order": "none"}, "notes_on_the_results": {"notes": ["Within 1.5 eV of the Fermi level the density of states, per eV and atom and averaged over about 0.1 eV, is highest (0.58) at −0.15 eV. Within 1.5 eV of the Fermi level it is lowest (0.29) at +1.30 eV."]}, "run_times": {"this_property": ["Our DFT code, r²SCAN single point with density of states (10 atoms, 324 k-points, 1,792-point k-mesh for the density of states): 40 s on 16 vCPUs (AMD EPYC)."]}}